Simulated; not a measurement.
{"formula": "NaCuTiSeS2", "space_group": "Cmcm", "property": "electric field gradients and quadrupole couplings", "method": {"name": "r²SCAN", "program": "dft", "known_error": "In our tests on 74 crystals, 83 quadrupole couplings of various elements lay typically 10% from the measured ones, and within 25% four times in five, though small ones can be far off."}, "notes": ["The gradients are for atoms at rest. Vzz is the tensor's principal value of largest size. A coupling is the size of eQVzz/h, for the isotope's tabulated quadrupole moment Q (Stone, IAEA, INDC(NDS)-0833, 2021).", "The remaining notes are on the crystal's structure and ground state.", "r²SCAN puts Cu's and Ag's filled d levels too high, so such a compound's gap is typically 0.6 to 1.1 eV too narrow, and can close."], "caution": "Some of these results are doubtful; see the notes after them.", "structure": {"cell": {"a": 3.573, "b": 13.261, "c": 9.717}, "sites": [["Na", "4c", 0, 0.233, 0.25], ["Cu", "4c", 0, 0.5322, 0.25], ["Ti", "4a", 0, 0, 0], ["Se", "4c", 0, 0.9135, 0.25], ["S", "8f", 0, 0.3786, 0.5559]], "relaxed_in": "r²SCAN", "starting_structure": "a calculated one from the Open Quantum Materials Database"}, "values": {"sites": {"Na": {"Vzz_1e21_V_per_m2": 0.29, "asymmetry": 0.59, "isotope": "23Na", "quadrupole_coupling_size_MHz": 0.727, "highest_NQR_line_MHz": 0.384}, "Cu": {"Vzz_1e21_V_per_m2": 1.26, "asymmetry": 0.95, "Vzz_axis": "along a", "isotope": "63Cu", "quadrupole_coupling_size_MHz": 6.72, "highest_NQR_line_MHz": 3.83}, "Ti": {"Vzz_1e21_V_per_m2": 3.15, "asymmetry": 0.19, "isotope": "49Ti", "quadrupole_coupling_size_MHz": 18.8, "highest_NQR_line_MHz": 4.01}, "Se": {"Vzz_1e21_V_per_m2": 1.71, "asymmetry": 0.06}, "S": {"Vzz_1e21_V_per_m2": 2.55, "asymmetry": 0.96, "isotope": "33S", "quadrupole_coupling_size_MHz": 4.28, "highest_NQR_line_MHz": 2.45}}}, "ground_state": {"method": "r²SCAN", "program": "dft", "energy_above_hull_meV_per_atom": 33, "magnetic_order": "none"}, "notes_on_the_results": {"notes": ["At Cu, a coarser mesh of k-points changes the gradient by 5%.", "By Löwdin's projections, Cu's d orbitals hold 9.69 electrons, and dxy + dx²−y² − (dxz + dyz)/2 − dz² is −0.05, with z along the axis of Vzz. These counts move charge from anions to cations, so they compare only between sites with like neighbours, and to about 0.03 electron. A positive imbalance makes Vzz more positive, but uneven p orbitals, which aren't counted, often outweigh it.", "At Na, Ti, Se and S, a coarser mesh of k-points may change the gradient by up to a quarter, or by 0.04 × 10²¹ V/m² where it is small.", "Where the asymmetry is near 1, Vzz's sign and axis say little."]}, "run_times": {"this_property": ["r²SCAN single point with electric field gradients, 2 runs (12 atoms): 18 s (432 k-points) and 28 s (900 k-points) on 16 vCPUs (Intel Xeon).", "r²SCAN single point (12 atoms, 432 k-points): 18 s on 16 vCPUs (Intel Xeon).", "Together these used 17 vCPU-minutes."]}}